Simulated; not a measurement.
{"formula": "Hf4MnIr2", "space_group": "R-3m", "property": "plasma frequency and Fermi velocity", "method": {"name": "r²SCAN", "program": "The DFT code and BoltzTraP2 26.3.1", "known_error": "In our tests on 28 metals, its plasma frequencies missed the measured ones by 13% in the median and were mostly too high, most of all in the magnets Fe and FeSn, at 1.7 and 2.6 times the measured."}, "notes": ["BoltzTraP2 interpolated the bands from 2891 irreducible k-points. The sums over the Fermi surface are at 300 K, without spin–orbit coupling. The plasma frequency is Drude's, unscreened. All electrons are taken to have one mean free path λ, which isn't calculated. Correlations that make electrons heavier are left out."], "values": {"plasma_frequency_eV": 4.32, "rms_fermi_velocity_1e5_m_per_s": 4.95, "resistivity_times_mean_free_path_1e-16_ohm_m2": 13.8, "lowest_plasma_frequency_eV": 4.13, "highest_plasma_frequency_eV": 4.42, "resistivity_times_mean_free_path_along_best_axis_1e-16_ohm_m2": 12.9, "resistivity_times_mean_free_path_along_worst_axis_1e-16_ohm_m2": 15.9}, "structure": {"cell": {"a": 4.525, "c": 22.096}, "sites": [["Hf", "6c", 0, 0, 0.1251], ["Hf", "6c", 0, 0, 0.376], ["Mn", "3a", 0, 0, 0], ["Ir", "6c", 0, 0, 0.2505]], "relaxed_in": "r²SCAN", "starting_structure": "a calculated one from the Alexandria database"}, "ground_state": {"method": "r²SCAN", "program": "dft", "energy_above_hull_meV_per_atom": 58, "magnetic_order": "none"}, "notes_on_the_results": {"notes": ["The plasma frequency is 4.42 eV in the ab plane and 4.13 along c, with a root mean square of 4.32. On their own k-mesh, these sums have 0.54 states per eV and atom at the Fermi level.", "The resistivity times λ is 12.9 × 10⁻¹⁶ Ω m² in the ab plane and 15.9 along c, with a harmonic mean of 13.8."]}, "run_times": {"this_property": ["r²SCAN single point with band energies, 2 runs (7 atoms, 392 k-points): 17 s (bands at 58 k-points) and 30 s (bands at 169 k-points) on 4 vCPUs (AMD EPYC).", "r²SCAN single point with band energies, 8 runs (7 atoms, 392 k-points): from 10 s (bands at 320 k-points) to 26 s (bands at 1,445 k-points) on 16 vCPUs (AMD EPYC), summing to 2.4 min.", "BoltzTraP2, band interpolation and Boltzmann transport, 5 runs (7 atoms, 3 bands): from 6 s (58 irreducible k-points) to 89 s (2,891 irreducible k-points) on 4 vCPUs (AMD EPYC), summing to 2.1 min.", "Together these used 50 vCPU-minutes."]}}